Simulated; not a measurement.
{"formula": "Ti6CoGa2", "space_group": "P-62m", "property": "plasma frequency and Fermi velocity", "method": {"name": "r²SCAN", "program": "The DFT code and BoltzTraP2 26.3.1", "known_error": "In our tests on 28 metals, its plasma frequencies missed the measured ones by 13% in the median and were mostly too high, most of all in the magnets Fe and FeSn, at 1.7 and 2.6 times the measured."}, "notes": ["BoltzTraP2 interpolated the bands from 908 irreducible k-points. The sums over the Fermi surface are at 300 K, without spin–orbit coupling. The plasma frequency is Drude's, unscreened. All electrons are taken to have one mean free path λ, which isn't calculated. Correlations that make electrons heavier are left out.", "These are the figures of the magnetic order that is given, and can change much with that order.", "The remaining notes are on the crystal's structure and ground state.", "r²SCAN puts the magnetic metals Cr, Fe and Co too low in energy beside many of their compounds, so one that has been made can seem unstable, most of all where that element is among its competing phases.", "r²SCAN can give a metal moments that are too large, or that the real one lacks, and can choose the wrong order."], "structure": {"cell": {"a": 7.31, "c": 3.086}, "sites": [["Ti", "3f", 0.3964, 0, 0], ["Ti", "3g", 0.7488, 0, 0.5], ["Co", "1a", 0, 0, 0], ["Ga", "2d", "1/3", "2/3", 0.5]], "relaxed_in": "r²SCAN", "starting_structure": "a calculated one from the Alexandria database"}, "values": {"plasma_frequency_eV": 1.81, "rms_fermi_velocity_1e5_m_per_s": 1.34, "resistivity_times_mean_free_path_1e-16_ohm_m2": 22.2, "lowest_plasma_frequency_eV": 1.7, "highest_plasma_frequency_eV": 2.0, "resistivity_times_mean_free_path_along_best_axis_1e-16_ohm_m2": 20.9, "resistivity_times_mean_free_path_along_worst_axis_1e-16_ohm_m2": 22.9}, "ground_state": {"method": "r²SCAN", "program": "dft", "energy_above_hull_meV_per_atom": 22, "magnetic_order": "antiferromagnetic"}, "notes_on_the_results": {"notes": ["The plasma frequency is 1.70 eV in the ab plane and 2.00 along c, with a root mean square of 1.81. On their own k-mesh, these sums have 1.10 states per eV and atom at the Fermi level.", "The resistivity times λ is 22.9 × 10⁻¹⁶ Ω m² in the ab plane and 20.9 along c, with a harmonic mean of 22.2."]}, "run_times": {"this_property": ["r²SCAN single point with band energies, 8 runs (18 atoms, 320 k-points, spin-polarised): from 84 s (bands at 54 k-points) to 3.4 min (bands at 454 k-points) on 16 vCPUs (AMD EPYC), summing to 22 min.", "BoltzTraP2, band interpolation and Boltzmann transport, 4 runs (18 atoms, 24 bands): from 5 s (54 irreducible k-points) to 13 s (908 irreducible k-points) on 4 vCPUs (AMD EPYC), summing to 32 s.", "Together these used 5.8 vCPU-hours."]}}